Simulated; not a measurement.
{"material": "amorphous Hf₆₇Zr₃₃ oxide", "family": "amorphous high-κ oxides", "design": {"base": "Hf", "second": "Zr", "second_percent": 33, "third": null, "third_percent": 0, "fourth": null, "fourth_percent": 0, "nitrogen": 0}, "nominal_atomic_percent": {"Hf": 22.33, "O": 66.67, "Zr": 11.0}, "method": "One cell of this glass, which learned potentials quenched from the melt and DFT then relaxed. One cell's values scatter about the glass's. Springs kept the hot anions from pairing. So fast a quench leaves more disorder than a real glass has, and the composition may really crystallise or unmix. VASP then calculated the cells in r²SCAN+rVV10 at one k-point, without spin. A cell counts as relaxed if no force is over 0.15 eV/Å. A learned potential proposes how the ions follow a strain or a field, and directions in which it slides are pinned. That can leave one cell's modulus a fifth too high. The moduli are Voigt's averages, an upper bound. Neighbours are counted within 1.32 times the cation's usual distance to its three nearest anions, and their means are over the cations. The mean bond length averages each kind of bond's median. The formation energy is from the elements' crystals and molecules, whose runs had their own cutoff and k-meshes, with no correction. The electrons' responses are plain r²SCAN's. The spectrum is of independent electrons on a finer mesh, with the empty bands raised by HSE06's shift. Tauc's line is fitted where α is 30,000 to 200,000 per cm, and no gap is given where it ends well below the cells' lowest transitions. The index is at 633 nm, from ε∞ in a finite field, with that spectrum's dispersion.", "check_against_measurements": {"summary": "Against measurements on dense films and bulk glasses of oxides and oxynitrides, this method's mean error, and its root-mean-square error in a change, were: density 1% low and 5% (45 cases); Young's modulus 18% low and 21% (29 cases); index 1% high and 3% (34 cases); dielectric constant κ 3% low and 37% (76 cases); Tauc gap 13% low and 23% (31 cases, and 1 with no value). Over amorphous materials of all sorts, they were 1% high and 2% for 50 bond lengths, and 1% high and 13% for 53 coordination numbers. No formation energy or thermal conductivity was compared.", "properties": {"density": {"bar": "met", "least_change_taken_as_resolved": "12%"}, "Young's modulus": {"bar": "missed, with an error in a change of 21% (23% among films), against a bar of 11% and 64% for predicting no change", "least_change_taken_as_resolved": "26%"}, "refractive index": {"bar": "missed, with an error in a change of 4.1% among films, against a bar of 3.5% and 19% for predicting no change", "least_change_taken_as_resolved": "7%"}, "dielectric constant κ": {"bar": "missed, with an error in a change of 37% (45% among films), against a bar of 15% and 90% for predicting no change", "least_change_taken_as_resolved": "57%"}, "Tauc gap": {"bar": "missed, with an error in a change of 23%, against a bar of 9% and 39% for predicting no change", "least_change_taken_as_resolved": "26%"}, "mean bond length": {"bar": "missed, with an error in a change of 2.7% among films, against a bar of 2% and 22% for predicting no change", "least_change_taken_as_resolved": "4%"}, "mean coordination number": {"bar": "missed, with an error in a change of 13% (15% among films), against a bar of 10% and 69% for predicting no change", "least_change_taken_as_resolved": "17%"}}}, "known_limit": "In the comparison with measurements, five of nine films with much La or Zr had a calculated κ of 1.6 to 1.8 times the measured one, though two of LaLuO₃ had a third too little. So a rise in κ that comes from adding either may not be real.", "atoms_in_the_cell": {"Hf": 22, "O": 66, "Zr": 11}, "density_g_per_cm3": 8.328, "youngs_modulus_gpa": 148.979, "mean_coordination": 6.515, "mean_bond_length_angstrom": 2.11, "formation_energy_ev_per_atom": -3.718, "bulk_modulus_gpa": 140.218, "shear_modulus_gpa": 56.307, "failures": [], "structure_from_the_learned_potential": {"cubic_cell_side_angstrom": 10.619, "positions_angstrom": {"Hf": [[4.22, 4.069, 4.364], [10.088, 5.917, 2.992], [3.323, 0.8, 3.453], [9.122, 8.979, 5.604], [6.004, 0.427, 5.506], [4.296, 5.531, 8.392], [4.38, 5.338, 1.407], [0.932, 9.158, 3.48], [6.637, 1.093, 9.343], [1.251, 3.218, 8.439], [7.23, 5.805, 10.52], [8.859, 1.323, 4.361], [3.571, 2.062, 0.483], [4.251, 8.799, 0.106], [1.551, 6.386, 5.753], [3.977, 7.924, 3.385], [6.579, 0.08, 1.716], [1.238, 3.385, 5.212], [4.245, 2.298, 7.423], [6.753, 6.561, 5.703], [9.596, 0.361, 8.652], [1.52, 0.368, 6.607]], "O": [[2.809, 9.466, 2.613], [6.269, 5.99, 1.973], [4.96, 7.435, 5.137], [2.078, 9.214, 7.377], [8.236, 5.666, 3.663], [4.872, 2.082, 9.478], [0.246, 9.536, 1.614], [8.016, 0.048, 5.803], [0.636, 5.125, 4.378], [10.155, 1.164, 10.534], [0.653, 6.938, 1.67], [5.905, 9.422, 6.86], [7.688, 2.781, 5.233], [8.062, 4.793, 8.95], [5.296, 5.082, 10.134], [2.154, 8.678, 10.403], [3.705, 0.335, 6.989], [3.468, 0.04, 0.03], [0.545, 4.496, 7.0], [2.336, 7.927, 4.685], [9.819, 10.133, 4.015], [10.527, 4.35, 1.78], [7.8, 10.113, 8.684], [8.331, 7.362, 9.461], [0.111, 3.943, 9.942], [3.0, 6.839, 7.215], [10.533, 1.966, 5.197], [4.754, 1.082, 2.003], [6.196, 1.546, 7.299], [8.72, 6.679, 1.331], [5.59, 8.853, 2.282], [8.765, 2.564, 2.729], [10.558, 9.406, 9.543], [2.669, 6.084, 9.669], [3.762, 7.25, 1.38], [7.537, 8.07, 4.471], [10.293, 9.988, 6.893], [7.464, 1.499, 0.548], [6.936, 0.606, 3.606], [2.849, 4.067, 0.86], [5.193, 3.691, 2.502], [1.744, 0.041, 4.649], [2.058, 1.825, 9.785], [5.498, 4.034, 7.361], [4.458, 9.963, 4.613], [5.914, 10.105, 10.373], [8.174, 7.729, 6.969], [2.084, 1.258, 1.8], [0.278, 7.163, 7.104], [4.363, 8.43, 8.731], [8.233, 5.217, 6.457], [8.315, 2.136, 8.615], [0.325, 1.564, 7.84], [7.752, 4.15, 1.023], [0.114, 6.651, 9.713], [10.387, 7.634, 4.337], [2.88, 4.776, 5.667], [6.048, 4.882, 4.731], [3.184, 3.848, 8.385], [4.754, 2.112, 5.154], [2.283, 2.332, 6.634], [5.907, 6.643, 7.585], [2.624, 2.77, 3.86], [3.686, 5.771, 3.311], [8.136, 9.215, 1.461], [6.069, 7.547, 10.43]], "Zr": [[1.42, 0.011, 0.275], [9.308, 2.859, 0.729], [9.255, 6.212, 7.974], [7.446, 3.451, 7.174], [9.862, 8.177, 0.446], [6.615, 8.413, 8.625], [1.683, 7.717, 8.728], [1.192, 5.32, 0.393], [4.007, 8.801, 6.61], [7.289, 7.688, 2.507], [7.175, 4.038, 3.094]]}}, "structure_relaxed_by_dft": {"cubic_cell_side_angstrom": 10.608, "positions_angstrom": {"Hf": [[4.216, 4.06, 4.364], [10.074, 5.929, 3.004], [3.323, 0.8, 3.455], [9.104, 8.958, 5.593], [5.994, 0.415, 5.498], [4.285, 5.536, 8.384], [4.383, 5.333, 1.406], [0.924, 9.143, 3.457], [6.633, 1.083, 9.319], [1.258, 3.221, 8.444], [7.225, 5.783, 10.51], [8.863, 1.317, 4.358], [3.581, 2.074, 0.494], [4.239, 8.791, 0.128], [1.543, 6.372, 5.766], [3.961, 7.913, 3.388], [6.574, 0.085, 1.705], [1.241, 3.382, 5.202], [4.235, 2.293, 7.424], [6.745, 6.556, 5.691], [9.589, 0.36, 8.622], [1.505, 0.38, 6.579]], "O": [[2.807, 9.453, 2.596], [6.271, 5.962, 1.967], [4.956, 7.42, 5.13], [2.075, 9.219, 7.371], [8.223, 5.655, 3.669], [4.872, 2.072, 9.468], [0.233, 9.545, 1.602], [8.006, 0.053, 5.796], [0.641, 5.122, 4.378], [10.139, 1.164, 10.507], [0.654, 6.961, 1.696], [5.895, 9.416, 6.872], [7.689, 2.788, 5.208], [8.045, 4.77, 8.933], [5.295, 5.077, 10.12], [2.15, 8.669, 10.413], [3.703, 0.334, 6.969], [3.468, 0.048, 0.025], [0.546, 4.514, 7.006], [2.312, 7.902, 4.662], [9.812, 10.125, 4.007], [10.519, 4.364, 1.795], [7.804, 10.084, 8.688], [8.316, 7.336, 9.449], [0.118, 3.951, 9.945], [2.993, 6.834, 7.196], [10.543, 1.931, 5.228], [4.753, 1.079, 1.996], [6.186, 1.545, 7.28], [8.715, 6.675, 1.342], [5.565, 8.849, 2.256], [8.78, 2.54, 2.723], [10.567, 9.393, 9.51], [2.66, 6.085, 9.65], [3.742, 7.228, 1.382], [7.518, 8.074, 4.451], [10.283, 9.985, 6.866], [7.454, 1.493, 0.531], [6.935, 0.611, 3.594], [2.851, 4.071, 0.858], [5.183, 3.678, 2.503], [1.75, 0.03, 4.628], [2.063, 1.838, 9.788], [5.471, 4.032, 7.331], [4.456, 9.932, 4.598], [5.908, 10.08, 10.343], [8.158, 7.717, 6.953], [2.093, 1.264, 1.807], [0.271, 7.177, 7.105], [4.345, 8.389, 8.743], [8.224, 5.214, 6.448], [8.311, 2.116, 8.571], [0.348, 1.562, 7.848], [7.755, 4.139, 1.027], [0.106, 6.651, 9.722], [10.351, 7.631, 4.338], [2.876, 4.761, 5.67], [6.042, 4.867, 4.738], [3.185, 3.846, 8.387], [4.741, 2.084, 5.126], [2.283, 2.338, 6.634], [5.898, 6.637, 7.575], [2.616, 2.768, 3.857], [3.7, 5.762, 3.317], [8.122, 9.207, 1.456], [6.071, 7.535, 10.453]], "Zr": [[1.428, 0.024, 0.268], [9.32, 2.861, 0.734], [9.255, 6.194, 7.962], [7.428, 3.451, 7.158], [9.836, 8.19, 0.437], [6.605, 8.405, 8.635], [1.676, 7.738, 8.725], [1.19, 5.342, 0.409], [3.999, 8.789, 6.609], [7.258, 7.676, 2.488], [7.173, 4.018, 3.106]]}}, "run_times": ["melt and quench on the learned potential PET-MAD-S 1.6 (with VASP's single points, to correct its pressure), 6 runs (99 to 102 atoms): 6,567 to 11,478 s each on 4 vCPUs (AMD EPYC).", "r²SCAN+rVV10 relaxation in VASP, 6 runs (99 to 102 atoms): 400 to 1,282 s each on 16 vCPUs (AMD EPYC, Intel Xeon).", "r²SCAN response to a field in VASP, 4 runs (99 to 102 atoms): 1,386 to 2,286 s each on 16 vCPUs (AMD EPYC).", "r²SCAN+rVV10 force constants in VASP, 4 runs (99 to 102 atoms): 801 to 1,277 s each on 16 vCPUs (AMD EPYC).", "r²SCAN+rVV10 elastic constants in VASP, 6 runs (99 to 102 atoms): 949 to 1,501 s each on 16 vCPUs (AMD EPYC, Intel Xeon).", "HSE06 levels in VASP, 4 runs (99 to 102 atoms): 182 to 296 s each on 16 vCPUs (AMD EPYC, Intel Xeon).", "r²SCAN optical spectrum in VASP, 4 runs (99 to 102 atoms): 614 to 939 s each on 16 vCPUs (AMD EPYC)."]}